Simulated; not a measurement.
{"formula": "K3SmDy2S6", "space_group": "C2/m", "property": "refractive index and optical absorption", "method": {"name": "r²SCAN+rVV10 by independent particles, moved to HSE06's gap, without excitons, local fields, phonons or spin–orbit coupling", "program": "our DFT code", "known_error": "We have no test with 4f electrons held in the core, and in our tests on 54 other crystals with direct gaps over 1.2 eV, it missed the refractive index measured below the gap by 3% on average."}, "notes": ["The 4f electrons of Sm and Dy are held in the core, so every transition from or to them is missing, and the real crystal can absorb light below these onsets.", "The onsets share the error of HSE06's gap. In our tests on six semiconductors with 4f electrons in the core, HSE06's gap was narrower than the measured one, mostly an edge of absorption, by 0.35 eV on average and by up to 0.6.", "Coordinates of k are in the reciprocal axes of the conventional cell.", "The remaining notes are on the crystal's structure and ground state.", "Sm and Dy are calculated as trivalent, with their 4f electrons held in the core, so those moments and levels are left out. Their PAW files are pslibrary's, regenerated with an added f projector that was set by agreement with VASP.", "Sm's empty 4f level may really lie below the conduction band, and narrow the gap.", "The gap in r²SCAN+rVV10 is usually too narrow, unless a real 4f level lies inside it."], "values": {"refractive_index_at_long_wavelengths": 2.16, "electronic_permittivity": 4.68, "refractive_index_at_589_nm": 2.26, "refractive_index_at_589_nm_by_polarisation": {"perpendicular to the ab plane": 2.17, "along a": 2.31, "along b": 2.31}, "birefringence_at_long_wavelengths": 0.108, "birefringence_at_589_nm": 0.136, "abbe_number": 15, "onset_of_direct_absorption_at_1_per_μm_eV": 3.83, "onset_above_band_gap_eV": 0.64, "onset_of_direct_absorption_at_10_per_μm_eV": 3.93, "direct_absorption_at_589_nm_per_μm": 0, "efficiency_of_an_ideal_solar_cell_0.5_μm_thick_by_direct_absorption_percent": 0.2}, "structure": {"cell": {"a": 7.01, "b": 12.143, "c": 7.638, "beta": 107.83}, "sites": [["K", "2a", 0, 0, 0], ["K", "4g", 0, 0.3342, 0], ["Sm", "2d", 0, 0.5, 0.5], ["Dy", "4h", 0, 0.1668, 0.5], ["S", "4i", 0.2297, 0, 0.7054], ["S", "8j", 0.238, 0.3306, 0.7056]], "relaxed_in": "r²SCAN+rVV10", "starting_structure": "a calculated one from the Alexandria database"}, "ground_state": {"method": "r²SCAN+rVV10", "program": "our DFT code", "energy_above_hull_meV_per_atom": 1, "magnetic_order_without_4f_moments": "none"}, "notes_on_the_results": {"notes": ["Every transition is moved up by 0.62 eV, which makes the least direct gap 3.59 eV, as in HSE06. The band gap in HSE06 is 3.19 eV, and without phonons nothing is absorbed between the two.", "The transition across r²SCAN+rVV10's least direct gap, at a point near k = (0, 0.89, 0), is forbidden or nearly so: its Kane energy 2|p|²/m is under 0.01 eV. The first transition at that point whose mean Kane energy is 1 eV or more lies 0.35 eV higher.", "The polarisations' onsets lie close together: their spread, from where one reaches 1 per μm to where all do, is 0.06 eV.", "Up to 11 eV, the mean ε₂, smoothed by 0.1 eV, has peaks of 7.3 at 4.6 eV, 7.8 at 7.2 eV and 7.5 at 8.3 eV.", "Sunlight (AM1.5G) offers 1.1 mA/cm² above the band gap of 3.19 eV, of which a film 500 nm thick on a mirror, with no reflection at its front, absorbs 0.1 by direct transitions. With only the radiative loss of a perfect absorber with that gap, a film's efficiency would be 0.2%. With so indirect a gap a real film also absorbs with a phonon's help, as silicon does, and could be far more efficient."]}, "run_times": {"this_property": ["Our DFT code, HSE06 single point with band energies (12 atoms, 36 k-points, bands at 4 k-points): 2.2 min on 16 vCPUs (Intel Xeon).", "Our DFT code, r²SCAN+rVV10 single point with independent-particle optics (12 atoms, 4×4×4 k-mesh, 120 bands, k·p interpolation between the k-points): 2.3 min on 4 vCPUs (Intel Xeon).", "Our DFT code, r²SCAN+rVV10 single point with independent-particle optics (12 atoms, 4×4×4 k-mesh, 1 k-point for the optics, 40 empty bands): 66 s on 4 vCPUs (Intel Xeon).", "Together these used 49 vCPU-minutes."]}}